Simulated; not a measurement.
{"formula": "AgCd2InS4", "space_group": "I-42m", "property": "point defect", "of": {"defect": "Tm on Cd's site"}, "method": {"name": "HSE06 supercell at one k-point, with the atoms held where r²SCAN+rVV10 left them after a search in PBEsol, and corrected for its size, with the 4f electrons of Tm held in the core, as many as Tm³⁺ has", "program": "VASP 6.6.1, with our DFT code for the band gap and the permittivities, and pydefect 0.10.1 for the correction", "known_error": "This sort of defect wasn't checked systematically, but donors' levels deeper than 0.1 eV were 0.3 eV from measured ones on average, and anion vacancies' 0.5 eV; any level at which the 4f shell of Tm gains or loses an electron is missing, and so is any charge that needs one."}, "notes": ["Charges from +1 to −1 were calculated, in a supercell of 48 atoms whose images lie 10.9 Å apart. There, at one mean-value k-point, away from Γ, VASP relaxed eight defect structures with PBEsol, and then, with r²SCAN+rVV10, the best at each charge that the defect held. A relaxation stops, often at its first step in the second functional, once it is predicted to gain under 4 meV more in the first or 8 meV in the second, and that gain is counted. One that runs out of steps may have up to 50 meV left. The size correction (after Kumagai and Oba) uses a static permittivity of 9.1 to 9.3 by axis.", "Only the nearest neighbours are listed, so longer bonds may be left out.", "A shallow level's depth isn't the hybrid's own, since the model takes its mass and permittivity from the study in r²SCAN.", "The remaining notes are on the crystal's structure and ground state.", "r²SCAN+rVV10 puts Cu's and Ag's filled d levels too high, so such a compound's gap is typically 0.6 to 1.1 eV too narrow, and can close."], "caution": "Some of these results are doubtful; see the notes after them.", "structure": {"cell": {"a": 5.864, "c": 11.463}, "sites": [["Ag", "2a", 0, 0, 0], ["Cd", "4d", 0, 0.5, 0.25], ["In", "2b", 0, 0, 0.5], ["S", "8i", 0.2444, 0.2444, 0.377]], "relaxed_in": "r²SCAN+rVV10", "starting_structure": "a calculated one from the Alexandria database"}, "values": {"host_band_gap_eV": 1.76, "stable_charges": [1, 0], "transition_levels": [{"charges": "+1/0", "above_valence_band_eV": 1.74, "below_conduction_band_eV": 0.03, "kind": "shallow donor"}]}, "ground_state": {"method": "r²SCAN+rVV10", "program": "our DFT code", "energy_above_hull_meV_per_atom": 5, "magnetic_order": "none"}, "notes_on_the_results": {"notes": ["VASP then ran HSE06 on two of the defect's structures and on the perfect cell, with the atoms held. Those are the states that were stable in r²SCAN or might become so, and the hybrid hasn't tested any other charge. The valence-band top is the perfect cell's highest level, moved by r²SCAN's step from its k-point to the true top, and the gap of 1.8 eV is HSE06's by our DFT code.", "As the Fermi level rises through the gap, the defect's charge goes from +1 to 0. (+1/0) is shallow: no deeper state of its electron was found, and a hydrogen-like model with a calculated band mass of 0.16 free-electron masses binds it by roughly 0.025 eV. No negative state was found to be stable in the gap.", "Counting from the valence-band top, the study from r²SCAN+rVV10's energies, in the same gap, has (+1/0) shallow, about 0.025 eV from the conduction-band bottom by a hydrogen-like model.", "At a charge of +1, it has 4 S at 2.57 Å, where Cd had 4 S at 2.53 Å.", "In HSE06 some of the charge is in a band at a charge of 0, so that state is left out.", "The 4f electrons of Tm are held in the core, so any band edge, level or trapping that they would bring is left out. At a charge of −1 the extra electrons spread widely from each of the search's usual starting structures that settled in PBEsol, whose conduction band lies too low. So three distorted starting structures were relaxed again at a k-point where that band lies 0.65 eV higher. The lowest structure that kept those electrons localised was relaxed in r²SCAN+rVV10 at the usual k-point, and kept them there too.", "These further numbers aren't settled. A state at a charge of 0 isn't counted, since some of the charge is in a band. If it is counted, then by HSE06's own states, at +1 and 0, (+1/0) lies 0.65 eV inside the conduction band. The energy of so spread an electron depends on the cell. At its one k-point, the perfect crystal's lowest empty level lies 0.95 eV above the conduction-band bottom, and the electron gains up to 0.11 eV by exchange with itself."]}, "run_times": {"this_property": ["Our DFT code, r²SCAN single point, 2 runs (8 atoms): 9 s (75 k-points) and 10 s (200 k-points) on 4 vCPUs (AMD EPYC).", "Our DFT code, r²SCAN single point with band energies, 3 runs (8 atoms): from 7 s (75 k-points, bands at 3 k-points) to 15 s (75 k-points, bands at 49 k-points) on 4 vCPUs (AMD EPYC), summing to 32 s.", "Our DFT code, HSE06 single point (8 atoms, 75 k-points): 25 s on 16 vCPUs (AMD EPYC).", "Our DFT code, r²SCAN DFPT Γ-point phonons, permittivity and Born charges with their ground state (8 atoms, 147 k-points, 8×8×8 k-mesh for the density and further k-points of its own for the field's response): 71 s on 16 vCPUs (AMD EPYC).", "pydefect, finite-size charge corrections, 11 runs: 2 to 3 s each on 4 vCPUs, summing to 28 s.", "Its runs, timed or not, include those on the perfect crystal, and the semilocal search for the defect's structures."]}}